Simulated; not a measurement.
{"formula": "Y2SnS", "space_group": "R3m", "property": "Bader charges", "method": {"name": "r²SCAN, with Bader's analysis of the density", "program": "our DFT code", "known_error": "In our tests on over 100 crystals, our DFT code's and VASP's mean charges of an element differed by 0.01 e in the median, and by about 0.3 e at most, in perchlorates, where our DFT code's match a calculation with all the electrons."}, "notes": ["Sites are numbered by element in the order of the structure's list, and are given only where an element's atoms differ by 0.05 e or more.", "A Bader charge is not an oxidation state: in a salt it's usually smaller, and in an alloy it also counts how the atoms share the space.", "Our own script averages the atoms' charges, and gives any maximum of the density on a bond between two like atoms of a non-metal or metalloid to those atoms.", "Electrons between the atoms, as in an electride, count as an atom's unless the density has a maximum there.", "The values leave out spin–orbit coupling."], "structure": {"cell": {"a": 3.813, "c": 23.712}, "sites": [["Y", "3a", 0, 0, 0], ["Y", "3a", 0, 0, 0.1971], ["Sn", "3a", 0, 0, 0.4312], ["S", "3a", 0, 0, 0.5998]], "relaxed_in": "r²SCAN", "starting_structure": "a calculated one from the Alexandria database"}, "values": {"mean_charges_e": {"Y": 1.55, "Sn": -1.36, "S": -1.74}, "charges_of_unlike_sites_e": {"Y1": 1.61, "Y2": 1.49}, "mean_basin_volumes_Å3": {"Y": 17.4, "Sn": 38.3, "S": 26.4}}, "ground_state": {"method": "r²SCAN", "program": "our DFT code", "energy_above_hull_meV_per_atom": 138, "magnetic_order": "none"}, "run_times": {"this_property": ["Our DFT code, r²SCAN single point with Bader charges (4 atoms, 2,700 k-points): 21 s on 4 vCPUs (Intel Xeon)."]}}